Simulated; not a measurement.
{"formula": "Na2AuSb", "space_group": "Cmcm", "property": "band gap", "method": {"name": "HSE06, without phonons or spin–orbit coupling, but for the values that name the coupling", "program": "dft"}, "notes": ["The change that spin–orbit coupling makes to the gap is from HSE06 made self-consistent with it.", "In our tests on 16 gaps under 4 eV, HSE06 with the coupling was 0.2 eV narrower than measured on average, and it can be 1 eV narrower in an ionic crystal.", "Coordinates of k are in the reciprocal axes of the conventional cell."], "values": {"band_gap_eV": 0.66, "gap_type": "indirect", "valence_top_at": "zone-boundary point k = (1, 0, 0)", "conduction_bottom_at": "Γ", "least_direct_gap_eV": 0.72, "least_direct_gap_at": "zone-boundary point k = (1, 0, 0)", "band_gap_with_spin_orbit_eV": 0.53, "least_direct_gap_with_spin_orbit_eV": 0.61}, "structure": {"cell": {"a": 9.181, "b": 7.519, "c": 5.82}, "sites": [["Na", "8g", 0.1784, 0.3365, 0.25], ["Au", "4a", 0, 0, 0], ["Sb", "4c", 0, 0.7019, 0.25]], "relaxed_in": "r²SCAN+rVV10", "starting_structure": "a measured one from the Crystallography Open Database"}, "ground_state": {"method": "r²SCAN+rVV10", "program": "dft", "energy_above_hull_meV_per_atom": 0, "band_gap_eV": 0.5, "band_gap_with_spin_orbit_eV": 0.35, "magnetic_order": "none"}, "notes_on_the_results": {"notes": ["The coupling changes the ground state's gap, and its direct gaps on average, by so little that the bands are taken not to be inverted by it."], "on_the_method": {"known_error": "In our tests on 27 semiconductors to which it gave under 1 eV, HSE06 missed the measured gap by 0.2 eV on average."}}, "run_times": {"this_property": ["HSE06 single point with band energies, 2 runs (8 atoms, bands at 8 k-points): 20 s (60 k-points) and 22 s (105 k-points) on 16 vCPUs (AMD EPYC).", "HSE06+SOC single point with band energies (8 atoms, 60 k-points, bands at 1 k-point): 2.4 min on 16 vCPUs (AMD EPYC).", "Together these used 50 vCPU-minutes."]}}